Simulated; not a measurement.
{"formula": "MgAlC", "space_group": "R-3m", "property": "orbital make-up of the electronic states", "method": {"name": "r²SCAN+rVV10, with Löwdin's projections of the states", "program": "our DFT code", "known_error": "In our tests on 61 crystals, our DFT code and VASP agreed within 0.05 eV on a centre and 1 point on a share nine times in ten, but another choice of orbitals often changes a share by 10 to 60% of itself, and typically moves a centre by 0.1 eV, or by 0.3 for an early metal's d and 0.7 for a metal's p."}, "notes": ["Our DFT code projects the states on free atoms' orbitals, made orthogonal by Löwdin's method, and our own script averages over energy, so counts and shares are approximate.", "A shell's centre is the mean energy of the middle 80% of its filled states, over all its element's atoms, and its marks are the means around their 10% and 90% points. Its count includes its share of the bonds, so a formally empty shell has one too.", "Energies are from the Fermi level, and states are counted down to −17 eV. A shell may have gaps between its marks, so its centre is a mean and needn't be a level. Weight in a distant band can pull a mark far out, and the centre too.", "Densities of states are of both spins, and are converged to about 5%, except beside narrow peaks and in dips. Those at the Fermi level are averaged over about 0.1 eV, so beside a steep edge they take in its tail."], "caution": "Some of these results are doubtful; see the notes after them.", "structure": {"cell": {"a": 3.352, "c": 25.206}, "sites": [["Mg", "6c", 0, 0, 0.1159], ["Al", "6c", 0, 0, 0.3682], ["C", "6c", 0, 0, 0.2804]], "relaxed_in": "r²SCAN+rVV10", "starting_structure": "a calculated one from the Alexandria database"}, "values": {"filled_shells": {"Al 3p": {"electrons_per_atom": 1.8, "centre_eV": null, "lower_mark_eV": null, "upper_mark_eV": -2.6}, "C 2p": {"electrons_per_atom": 4.0, "centre_eV": -4.06, "lower_mark_eV": -6.9, "upper_mark_eV": -1.9}}, "states_at_the_fermi_level_per_eV_per_atom": 0.072, "mean_states_per_eV_per_atom_in_ranges_from_the_fermi_level": {"−1.5 to 0 eV": 0.16, "−0.3 to 0 eV": 0.066, "0 to 0.3 eV": 0.079, "0 to 1.5 eV": 0.13}, "shares_at_the_fermi_level_percent": {"Al 3p": 11, "C 2p": 8, "the rest": 80}, "states_at_the_fermi_level_per_eV_per_atom_of_its_element": {"Al 3p": 0.025, "C 2p": 0.018}}, "ground_state": {"method": "r²SCAN+rVV10", "program": "our DFT code", "energy_above_hull_meV_per_atom": 84, "magnetic_order": "none"}, "notes_on_the_results": {"notes": ["Part of Al 3p lies far down, among the s bands, which pull its lower mark down to −13.1 eV, and can pull its centre too, which comes out at −7.38 eV, so neither is given as a value.", "Within 1.5 eV of the Fermi level the density of states, per eV and atom and averaged over about 0.1 eV, is highest (0.39) at −1.30 eV. Within 1.5 eV of the Fermi level it is lowest (0.062) at −0.30 eV.", "The rest of the states lies in shells that aren't named, such as most elements' outer s, or in no orbital, as between the atoms. At the Fermi level it is so large that the named shells are a poor description. Most metals' empty p shells aren't projected on, so their neighbours' counts and shares take in part of that weight."]}, "run_times": {"this_property": ["Our DFT code, r²SCAN+rVV10 single point with density of states (6 atoms, 12×12×12 k-mesh, 23×23×23 k-mesh for the density of states): 7 s on 16 vCPUs (AMD EPYC)."]}}